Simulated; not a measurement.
{"formula": "CrVO4", "space_group": "Imma", "property": "relaxed structure and formation energy", "method": {"name": "r²SCAN+U (U = 1 eV on Cr and 1 eV on V)", "program": "dft", "known_error": "On oxides and halides with a U in our tests, it missed measured formation enthalpies by 0.03 eV per atom and volumes by 1% on average. Its competing phases and elements may have used any of our builds. Put on one zero, their energies agreed within 0.13 meV per atom in nine of ten, but about one magnetic run in fifty ended in another state."}, "notes": ["A learned potential took the relaxation's first steps, and DFT finished it. No distortion of lower symmetry was looked for, except any that an order of spins or orbitals brings, so the crystal may be unstable against one.", "The hull is built from a list of measured and predicted phases of these elements, in the same method. Most of those were relaxed by a learned potential and then loosely by DFT, which in a few left the potential's cell as it was.", "The energies of the metals with a U, and of O₂, F₂ and Cl₂, each have a shift that is fitted to measured formation enthalpies.", "A label such as O1 counts that element's sites, in the structure's order.", "The formation energy is relative to Cr's fitted energy, V's fitted energy and O₂'s fitted energy.", "Its gap is called direct or indirect in the zone of the magnetic cell, which is twice as large as the crystal's primitive cell and folds its bands.", "In our tests on oxides, the gap in r²SCAN with a U missed measured ones by 0.5 eV on average, and was about as often too wide as too narrow.", "r²SCAN+U can choose the wrong magnetic order, or give one to a crystal that really has none."], "structure": {"cell": {"a": 5.984, "b": 6.102, "c": 6.65}, "sites": [["Cr", "4c", 0.25, 0.25, 0.25], ["V", "4e", 0, 0.25, 0.7022], ["O", "8h", 0, 0.0412, 0.2312], ["O", "8i", 0.2246, 0.25, 0.549]], "relaxed_in": "r²SCAN+U (U = 1 eV on Cr and 1 eV on V)", "before_relaxation": {"source": "a calculated one from the Alexandria database", "space_group": "Imma", "cell": {"a": 6.095, "b": 6.216, "c": 6.739}, "sites": [["Cr", "4c", 0.25, 0.25, 0.25], ["V", "4e", 0, 0.25, 0.7077], ["O", "8h", 0, 0.0422, 0.2322], ["O", "8i", 0.226, 0.25, 0.5519]]}}, "values": {"formation_energy_eV_per_atom": -2.325, "energy_above_hull_meV_per_atom": 41, "band_gap_eV": 1.06, "gap_is_direct": false, "least_direct_gap_eV": 1.35, "density_g_per_cm3": 4.57, "volume_Å3_per_atom": 10.12, "magnetic_order": "antiferromagnetic", "kind_of_order_is_decided_in_this_method": true, "net_moment_μB_per_formula_unit": 0.0, "dimensions_of_bonding": 3, "is_polar": false, "nearest_neighbours_Å": {"V–O": 1.69, "Cr–O": 1.97}, "neighbours": {"Cr": "6 O (4 at 1.97 and 2 at 1.99 Å) [CrO₆ octahedron, angles 81 to 99°]", "V": "6 O (2 at 1.69, 2 at 1.83 and 2 at 2.34 Å) [VO₆ octahedron, uneven bonds, angles 80 to 106°]", "O1": "1 V at 1.83 Å and 2 Cr at 1.97 Å", "O2": "2 V at 1.69 and 2.34 Å and 1 Cr at 1.99 Å"}, "shortest_distances_of_other_pairs_Å": {"Cr–Cr": 2.99, "V–V": 3.06, "Cr–V": 3.36}, "lowest_mixture_of_other_formulas": [{"formula": "Cr2V4O13", "space_group": "P2_1/c", "share_of_atoms": 0.792, "formation_energy_eV_per_atom": -2.358, "structure_is_from": "the Materials Project"}, {"formula": "Cr2O3", "space_group": "R-3c", "share_of_atoms": 0.208, "formation_energy_eV_per_atom": -2.375, "structure_is_from": "the Materials Project"}], "energy_above_that_mixture_meV_per_atom": 36}, "measured": ["Measured on CrVO4 (phase II): band gap 2.6 eV.", "Measured on CrVO4 (orthorhombic CrVO4-type (phase III), Cmcm): band gap 2.62 eV (powder, 300 K, optical absorption).", "Measured on VCrO4 (Cmcm): volume 11.38 Å³/atom (diffraction)."], "notes_on_the_results": {"notes": ["Through its 6 O, Cr shares edges with 2 Cr, and corners with 8 V. Through its 6 O, V shares edges with 2 V, and corners with 8 Cr.", "The crystal lies 41 meV per atom above another structure of this formula, a measured one (COD 1537316) in space group Cmcm. That structure has a formation energy of −2.367 eV per atom and 11.5 Å³ per atom, and is listed with 12 atoms in its primitive cell. On its own mesh of k-points, that structure's gap is 2.5 eV in r²SCAN+U (a full calculation may find another magnetic order, and a gap that differs by about 1 eV).", "Occupations of the d shells' natural orbitals, out of 1 for each spin, with U = 1 eV on Cr and 1 eV on V: Cr, majority 0.97, 0.96 × 2, 0.32, 0.28 and minority 0.25, 0.23, 0.10 × 2, 0.08; V, 0.37 × 2, 0.32, 0.29, 0.25 in both spins."]}, "run_times": {"relaxation_and_ground_state": ["The learned potential PET-OMat, first guess at the structure, which DFT may not use (12 atoms): 10 s on 4 vCPUs (Intel Xeon).", "r²SCAN+U single point, 9 runs (12 atoms): from 12 s (192 k-points, light settings) to 35 s (288 k-points, spin-polarised) on 4 vCPUs (Intel Xeon), summing to 2.7 min.", "r²SCAN+U single point, 7 runs (24 atoms, spin-polarised): from 11 s to 32 s (both of those: 96 k-points, light settings) on 16 vCPUs (Intel Xeon), summing to 2.4 min.", "r²SCAN+U search for the lowest filling of the orbitals (12 atoms, 3×3×3 k-mesh, spin-polarised, light settings): 15 s on 4 vCPUs (Intel Xeon).", "r²SCAN+U relaxation, 2 runs (spin-polarised, 7 steps): 16 s (12 atoms, 192 k-points) and 23 s (24 atoms, 36 k-points) on 16 vCPUs (Intel Xeon).", "r²SCAN+U single point with band energies, 3 runs (24 atoms, 144 k-points, spin-polarised): from 18 s (bands at 15 k-points) to 30 s (bands at 7 k-points) on 16 vCPUs (Intel Xeon), summing to 74 s.", "Together these used 81 vCPU-minutes."]}}